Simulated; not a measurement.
{"title": "H₂O replacing I on (*Ge)₂(*GeI)GeI, with a second H₂O as the proton's relay, on Ge(100)-(2×1), with one I on each dimer atom", "sort": "exchange of an end group", "process": "chemical etching, by neutral molecules or atoms in a vacuum, with no ions, light or solvent", "equation": "(*Ge)₂(*GeI)GeI + H₂O(g) + H₂O(g) → (*Ge)₂(*GeI)Ge(OH) + HI(g) + H₂O(g)", "notation": "A star marks an atom that is bound to the rest of the solid, a dot a dangling bond, and (g) one molecule or atom in the gas.", "surface": "Ge(100)-(2×1), with one I on each dimer atom. It was made from the H-ended face, with I in place of each H.", "molecules": ["H₂O, water"], "series": [{"series": "A molecule breaks one of a surface atom's bonds (the etchant: H₂O; the surface: Ge(100)-(2×1), with one I on each dimer atom; the site: 1; the bond: to I; the atom's end groups: I; the atom's bonds to the solid: 3)", "what_changes": "the proton's relay", "here": "H₂O"}, {"series": "A molecule breaks one of a surface atom's bonds (the etchant: H₂O; the proton's relay: H₂O; the atom's end groups: I; the atom's bonds to the solid: 3; the kind of bond: an end group's)", "what_changes": "the surface and its site", "here": "Ge(100)-(2×1), with one I on each dimer atom; site 1; (*Ge)₂(*GeI)GeI; bond to I"}, {"series": "A molecule breaks one of a surface atom's bonds (the etchant: H₂O; the proton's relay: H₂O; the surface: Ge(100)-(2×1), with one X on each dimer atom; the site: 1; the bond: to X; the atom's end groups: X; the atom's bonds to the solid: 3)", "what_changes": "the halogen X", "here": "I"}], "method": {"slab": "The slab was cut from the bulk crystal, with 7 atomic layers and an H-capped back. The lowest 2 layers and their H are held. For this record DFT relaxed all but the 32 held atoms of the slab's 80 (Ge₅₆H₁₆I₈), in a periodic cell of 11.31 by 11.31 Å at 90° (1.28 nm²) that is 27.5 Å high.", "dft": "Plane-wave PAW DFT, with a cutoff of 540 eV (around which the plane waves fade out), a 2×2 mesh of k-points shifted from Γ by 0.5 and 0.5 of a step, Gaussian smearing of 0.01 eV and a dipole correction. Each gas is one molecule in a box, at the same cutoff. Structures were converged on r²SCAN+rVV10's own forces, to 0.03 eV/Å unless a doubt says otherwise, by our optimiser, in which a learned potential only chooses the next point. Each energy is then a single point with a search for lower electronic states, magnetic ones included. The values in HSE06-D3(BJ), rev-vdW-DF2 and RPBE are such single points on r²SCAN+rVV10's structures, and not those methods' own minima or saddles. RPBE has no dispersion term, so can put a state that dispersion binds, as it does a large adsorbed molecule, far too high.", "search": "Paths were searched with the potential PET-MAD (PET-MAD-S 1.6, learned from r²SCAN without spin), with D3(BJ) added. From 1 choice of reacting atoms it relaxed 179 poses with the bonds half made, tried to climb from 26 of them to saddles, and drove the bonds from 16 other starts, and found 24 paths, repeats included. 9 of the lowest paths were then tried in DFT. The record gives one that runs downhill from the gas if there is one, and otherwise the lowest, preferring those without side reactions. Each saddle has a negative curvature in DFT, and was followed down on both sides. A lower path, or another reaction altogether, may exist. Any barrier between the gas and the path's start wasn't searched for in DFT. Beside those counts, a second search from 40 new starts, with another learned potential, offered DFT two further paths. The lowest product was also sought by a second search, from new starts.", "clusters": "A value “on a cluster” is the slab's in HSE06-D3(BJ), plus the named method's less HSE06-D3(BJ)'s on H13Ge4IO2, which is cut from each structure around the reacting atoms, with H on its 9 cut bonds. A gas is its own cluster. Those runs are the DFT code's, all-electron and scalar-relativistic, with the functionals in x2c-TZVPPall with added diffuse functions, and with no counterpoise correction. CCSD(T) is on restricted Hartree–Fock orbitals, with a frozen core and frozen natural orbitals, in x2c-TZVPPall, and MP2 adds the step to x2c-QZVPPall with diffuse functions, without extrapolating. Whatever the cluster leaves out, such as most of a molecule's binding by dispersion, stays the hybrid's. As a test of the cut, the change from r²SCAN+rVV10 to HSE06-D3(BJ) in the reaction energy differs by 0.14 eV between cluster and slab, or 21% of that value.", "zero_point_terms": "They are harmonic, from the vibrations of 11 atoms at and around the reacting bonds, with all the others held.", "warnings": "The optimiser's points go through the program's interface for dynamics, which can warn of a trajectory's energy whenever the search jumps to an unrelated structure. A real change of electronic state at a given structure shows against its single point, and is then listed as a doubt."}, "known_errors": ["Where 17 saddles from the same search were set against experiments, mostly for small molecules on silicon and metals, r²SCAN+rVV10's energy from the gas was off by 0.38 eV on average (70% of their mean size), and too low in 16. Against seven measured activation energies of eliminations from silanes, halodisilanes and germanes in the gas, r²SCAN+rVV10 with zero-point terms was off by 0.18 eV on average (8%), and missed our mark on the changes between like reactions (0.28 eV off, or about 100% of their mean size). On those molecules ωB97M-V (7%) and CCSD(T) (5%) met our marks. The highest step of one atom's removal didn't predict the measured activation energies of eight whole etches of Si and SiO₂, and missed our mark. Three of those, all by halogens or their atoms, had a stage for which no path to a stable product was found, and the other five were off by 0.8 eV on average (about 80%).", "In a random 44 steps with a whole barrier, a harder search from another seed moved that by a mean 0.04 eV (3%), and lowered no highest saddle by over 0.05 eV, but in two it found only a barrier 0.3 or 0.5 eV (5 or 48%) higher. Of eight with a partial or stray path, it lowered one by 1.05 eV (75% of those barriers' mean). Of 11 with no barrier, it gave a saddle in one. ", "Energies are electronic ones, extrapolated to no smearing, with no zero-point, thermal or entropy terms and no spin–orbit coupling. They hold for this slab and coverage, and the slab's size wasn't varied for this case."], "doubts": ["Some of these results are doubtful; see the notes after them."], "reacting_bonds": {"mechanism_searched": "The reacting Ge atom gains OH, and the I atom from which it parts gains H. The proton goes by way of a second H₂O, which takes it and gives up one of its own.", "site_and_mechanism": "by a relay", "bonds_to_form": ["Ge49–O81", "O84–H82", "I73–H85"], "bonds_to_break": ["O81–H82", "O84–H85", "Ge49–I73"]}, "outcome": "Two saddles were found on the path. The step's largest rise is from the adsorbed complex to the products apart.", "values": [{"quantity": "barrier, for a part of the step", "definition": "The energy of saddle 1 less that of the adsorbed complex. It's the path's largest rise from a minimum to a later saddle. The path itself starts 0.12 eV above the latter, and no barrier between those two was calculated.", "eV": {"r²SCAN+rVV10": 0.88, "CCSD(T) on a cluster": 1.17, "HSE06-D3(BJ)": 1.04, "rev-vdW-DF2": 0.79, "RPBE": 0.73, "ωB97M-V on a cluster": 1.11}, "agreement": "The slab's 3 methods with dispersion span 0.25 eV, or 28% of r²SCAN+rVV10's value.", "zero_point_term_to_add_eV": {"r²SCAN+rVV10": 0.0}}, {"quantity": "saddle's energy from the gas, for a part of the step", "definition": "The energy of saddle 1 less that of the reactants apart. It's negative where the saddle lies below the gas's level.", "eV": {"r²SCAN+rVV10": 0.26, "CCSD(T) on a cluster": 0.65, "HSE06-D3(BJ)": 0.47, "rev-vdW-DF2": 0.35, "RPBE": 1.41, "ωB97M-V on a cluster": 0.51}, "agreement": "The slab's 3 methods with dispersion agree on the sign, and span 0.21 eV, or 81% of r²SCAN+rVV10's value. RPBE, without dispersion, has the same sign as r²SCAN+rVV10.", "zero_point_term_to_add_eV": {"r²SCAN+rVV10": 0.14}}, {"quantity": "reverse barrier, for a part of the step", "definition": "The energy of saddle 1 less that of intermediate 2. It's the largest such rise on the way back from the path's end.", "eV": {"r²SCAN+rVV10": 0.66, "CCSD(T) on a cluster": 0.59, "HSE06-D3(BJ)": 0.61, "rev-vdW-DF2": 0.67, "RPBE": 1.29, "ωB97M-V on a cluster": 0.59}, "agreement": "The slab's 3 methods with dispersion span 0.06 eV, or 9% of r²SCAN+rVV10's value.", "zero_point_term_to_add_eV": {"r²SCAN+rVV10": 0.02}}, {"quantity": "largest rise", "definition": "Each method's own largest rise from one state to a later one, between the reactants and the products, among the states that it calculated. In r²SCAN+rVV10 it's from the adsorbed complex to the products apart.", "eV": {"r²SCAN+rVV10": 1.3, "CCSD(T) on a cluster": 1.37, "HSE06-D3(BJ)": 1.52, "rev-vdW-DF2": 1.13, "RPBE": 1.41, "ωB97M-V on a cluster": 1.44}, "agreement": "The slab's 3 methods with dispersion span 0.39 eV, or 30% of r²SCAN+rVV10's value.", "zero_point_term_to_add_eV": {"r²SCAN+rVV10": -0.23}}, {"quantity": "adsorption energy", "definition": "The energy of the adsorbed complex less that of the reactants apart. It's negative where the gas binds, before it reacts. Only places near the reacting sites were searched.", "eV": {"CCSD(T) on a cluster": -0.52, "HSE06-D3(BJ)": -0.57, "rev-vdW-DF2": -0.44, "RPBE": 0.68, "ωB97M-V on a cluster": -0.6}, "zero_point_term_to_add_eV": {"r²SCAN+rVV10": 0.14}}, {"quantity": "reaction energy", "definition": "The energy of the products apart less that of the reactants apart. It's negative where the step releases energy. The surface after was relaxed from this path's end, and may not be in its lowest form.", "eV": {"r²SCAN+rVV10": 0.68, "CCSD(T) on a cluster": 0.85, "HSE06-D3(BJ)": 0.95, "rev-vdW-DF2": 0.68, "RPBE": 0.31, "ωB97M-V on a cluster": 0.84}, "agreement": "The slab's 3 methods with dispersion agree on the sign, and span 0.27 eV, or 40% of r²SCAN+rVV10's value. RPBE, without dispersion, has the same sign as r²SCAN+rVV10.", "zero_point_term_to_add_eV": {"r²SCAN+rVV10": -0.09}}, {"quantity": "reaction energy before anything leaves", "definition": "The energy of the path's end less that of the reactants apart.", "eV": {"r²SCAN+rVV10": 0.07, "CCSD(T) on a cluster": 0.26, "HSE06-D3(BJ)": 0.29, "rev-vdW-DF2": 0.15, "RPBE": 0.36, "ωB97M-V on a cluster": 0.25}, "agreement": "The slab's 3 methods with dispersion agree on the sign, and span 0.22 eV. RPBE, without dispersion, has the same sign as r²SCAN+rVV10.", "zero_point_term_to_add_eV": {"r²SCAN+rVV10": 0.0}}, {"quantity": "desorption energy of what leaves", "definition": "The energy of the products apart less that of the path's end. It includes the surface's relaxation afterwards, and no barrier to it was searched for.", "eV": {"r²SCAN+rVV10": 0.61, "CCSD(T) on a cluster": 0.59, "HSE06-D3(BJ)": 0.66, "rev-vdW-DF2": 0.53, "RPBE": -0.05, "ωB97M-V on a cluster": 0.59}, "agreement": "The slab's 3 methods with dispersion agree on the sign, and span 0.13 eV, or 21% of r²SCAN+rVV10's value. RPBE, without dispersion, has the opposite sign to r²SCAN+rVV10.", "zero_point_term_to_add_eV": {"r²SCAN+rVV10": -0.09}}], "notes": ["Where two minima follow each other on the path, the saddle between them wasn't located. They can differ in conformation or in bonding.", "A separate search over sites and conformers found no product of this equation alone that lies more than 0.05 eV below this path's.", "No rate is given, since the barrier or the vibrations that were calculated don't support one."], "states": {"about": "All of these are r²SCAN+rVV10's, unless a key names another method. An atom's number is its place in the cell, and a bonded neighbour is any atom within about 1.3 times the sum of the covalent radii, which at a saddle can be a mere contact. Energies count from the surface before the step, with any arriving gas far away. An imaginary wavenumber is from DFT's curvature along a direction that the optimiser's model gave, so its size is a lower limit. Stiff vibrations are the harmonic ones above 1300 cm⁻¹, of the atoms around the reacting bonds alone. Bader's charges are left out where their basins were doubtful, and on a slab with covalent bonds between like atoms, where their signs can mislead. Löwdin's are on another scale, and are too positive by the electrons that their orbitals miss, as their mean shows. A slab's gap and edges are those of the whole thin slab at its k-points, surface states and underside included, so they aren't the material's own. Those points omit Γ, so they can overstate even the slab's gap, and serve only to compare states. Where a molecule has no bound empty level, its LUMO is a state of its box. The dipole is the whole cell's, and is positive where its positive end is on top.", "in_order": [{"state": "the surface before the step", "is": "a minimum", "lengths_Å": {"Ge49–I73": 2.52}, "bonded_neighbours_Å": {"Ge49": "Ge41 2.43, Ge42 2.43, Ge52 2.52, I73 2.52", "I73": "Ge49 2.52"}, "loewdin_charges_e": {"Ge49": 0.13, "I73": -0.05, "mean of all atoms": 0.03}, "gap_eV": {"r²SCAN+rVV10": 1.14, "HSE06-D3(BJ)": 1.56}, "band_edges_from_the_vacuum_eV": {"r²SCAN+rVV10": {"highest_filled": -5.56, "lowest_empty": -4.42}, "HSE06-D3(BJ)": {"highest_filled": -5.81, "lowest_empty": -4.24}}, "dipole_e_Å": -0.6}, {"state": "the first arriving gas", "is": "a molecule of H₂O", "lengths_Å": {"O81–H82": 0.96}, "stiff_vibrations_per_cm": [1642, 3811, 3913], "bonded_neighbours_Å": {"O81": "H82 0.96, H83 0.96", "H82": "O81 0.96"}, "loewdin_charges_e": {"O81": -0.73, "H82": 0.43, "mean of all atoms": 0.04}, "homo_lumo_gap_eV": {"r²SCAN+rVV10": 7.22, "HSE06-D3(BJ)": 7.97}}, {"state": "the second arriving gas", "is": "a molecule of H₂O", "lengths_Å": {"O84–H85": 0.96}, "stiff_vibrations_per_cm": [1642, 3811, 3913], "bonded_neighbours_Å": {"O84": "H85 0.96, H86 0.96", "H85": "O84 0.96"}, "loewdin_charges_e": {"O84": -0.73, "H85": 0.43, "mean of all atoms": 0.04}, "homo_lumo_gap_eV": {"r²SCAN+rVV10": 7.22, "HSE06-D3(BJ)": 7.97}}, {"state": "the adsorbed complex", "is": "a minimum off the path, the lowest that was found with the gas whole, which may lie at another site", "lengths_Å": {"O84–H82": 3.27, "O81–H82": 0.97, "O84–H85": 0.97, "H82–I73": 2.54, "H86–I78": 2.54}, "stiff_vibrations_per_cm": [1631, 1640, 3572, 3573, 3620, 3624], "bonded_neighbours_Å": {"I73": "Ge49 2.56", "I78": "Ge54 2.56", "O81": "H83 0.97, H82 0.97", "H82": "O81 0.97", "O84": "H85 0.97, H86 0.97", "H85": "O84 0.97", "H86": "O84 0.97"}, "loewdin_charges_e": {"I73": -0.05, "I78": -0.05, "O81": -0.69, "H82": 0.36, "O84": -0.69, "H85": 0.37, "H86": 0.37, "mean of all atoms": 0.03}, "gap_eV": {"r²SCAN+rVV10": 1.17, "HSE06-D3(BJ)": 1.61}, "dipole_e_Å": -0.41}, {"state": "the path's start", "is": "a minimum", "energy_eV": -0.5, "lengths_Å": {"Ge49–O81": 2.77, "O84–H82": 1.68, "I73–H85": 3.08, "O81–H82": 0.99, "O84–H85": 0.97, "Ge49–I73": 2.56}}, {"state": "saddle 1", "is": "a saddle", "energy_eV": 0.26, "lengths_Å": {"Ge49–O81": 1.92, "O84–H82": 1.5, "I73–H85": 4.17, "O81–H82": 1.03, "O84–H85": 0.98, "Ge49–I73": 3.47}, "angles_deg": {"H82–O81–Ge49": 108, "I73–Ge49–O81": 63, "O81–H82–O84": 175, "H85–O84–H82": 111, "O84–H85–I73": 98, "Ge49–I73–H85": 59}, "imaginary_wavenumber_per_cm": 58, "stiff_vibrations_per_cm": [1569, 1617, 2503, 2622, 3407, 3592], "bonded_neighbours_Å": {"Ge49": "O81 1.92, Ge41 2.46, Ge42 2.46, Ge52 2.55", "I73": "none", "O81": "H82 1.03, H83 1.03, Ge49 1.92", "H82": "O81 1.03", "O84": "H86 0.97, H85 0.98", "H85": "O84 0.98"}, "loewdin_charges_e": {"Ge49": 0.4, "I73": -0.51, "O81": -0.58, "H82": 0.38, "O84": -0.65, "H85": 0.36, "mean of all atoms": 0.03}, "gap_eV": {"r²SCAN+rVV10": 0.97, "HSE06-D3(BJ)": 1.45}, "dipole_e_Å": -0.86}, {"state": "intermediate 1", "is": "a minimum", "energy_eV": -0.14, "lengths_Å": {"Ge49–O81": 1.88, "O84–H82": 1.47, "I73–H85": 4.62, "O81–H82": 1.03, "O84–H85": 0.97, "Ge49–I73": 4.91}, "other_bonds_since_the_reactants": "I73–I80 formed"}, {"state": "intermediate 2", "is": "a minimum", "energy_eV": -0.4, "lengths_Å": {"Ge49–O81": 1.82, "O84–H82": 1.06, "I73–H85": 2.19, "O81–H82": 1.41, "O84–H85": 1.05, "Ge49–I73": 5.58}, "stiff_vibrations_per_cm": [1542, 1728, 2015, 2462, 3514, 3554], "bonded_neighbours_Å": {"Ge49": "O81 1.82, Ge42 2.44, Ge41 2.45, Ge52 2.51", "I73": "none", "O81": "H83 0.98, Ge49 1.82", "H82": "O84 1.06", "O84": "H86 0.98, H85 1.05, H82 1.06", "H85": "O84 1.05"}, "loewdin_charges_e": {"Ge49": 0.47, "I73": -0.48, "O81": -0.67, "H82": 0.4, "O84": -0.53, "H85": 0.34, "mean of all atoms": 0.03}, "gap_eV": {"r²SCAN+rVV10": 1.13, "HSE06-D3(BJ)": 1.57}, "dipole_e_Å": -1.01}, {"state": "saddle 2", "is": "a saddle", "energy_eV": 0.14, "lengths_Å": {"Ge49–O81": 1.78, "O84–H82": 0.96, "I73–H85": 1.62, "O81–H82": 4.22, "O84–H85": 2.88, "Ge49–I73": 5.35}, "angles_deg": {"H82–O81–Ge49": 112, "I73–Ge49–O81": 6, "O81–H82–O84": 105, "H85–O84–H82": 83, "O84–H85–I73": 112, "Ge49–I73–H85": 31}, "imaginary_wavenumber_per_cm": 136, "stiff_vibrations_per_cm": [1626, 2251, 3647, 3750, 3869], "bonded_neighbours_Å": {"Ge49": "O81 1.78, Ge42 2.43, Ge41 2.44, Ge52 2.51", "I73": "H85 1.62", "O81": "H83 0.97, Ge49 1.78", "H82": "O84 0.96", "O84": "H86 0.96, H82 0.96", "H85": "I73 1.62"}, "loewdin_charges_e": {"Ge49": 0.52, "I73": -0.04, "O81": -0.69, "H82": 0.39, "O84": -0.73, "H85": 0.12, "mean of all atoms": 0.03}, "gap_eV": {"r²SCAN+rVV10": 1.1, "HSE06-D3(BJ)": 1.55}, "dipole_e_Å": -0.71}, {"state": "the path's end", "is": "a minimum", "energy_eV": 0.07, "lengths_Å": {"Ge49–O81": 1.79, "O84–H82": 0.96, "I73–H85": 1.64, "O81–H82": 4.43, "O84–H85": 3.81, "Ge49–I73": 5.21}, "stiff_vibrations_per_cm": [1633, 2024, 3601, 3750, 3837], "bonded_neighbours_Å": {"Ge49": "O81 1.79, Ge42 2.44, Ge41 2.44, Ge52 2.51", "I73": "H85 1.64", "O81": "H83 0.97, Ge49 1.79", "H82": "O84 0.96", "O84": "H86 0.96, H82 0.96", "H85": "I73 1.64"}, "loewdin_charges_e": {"Ge49": 0.51, "I73": -0.08, "O81": -0.69, "H82": 0.39, "O84": -0.73, "H85": 0.13, "mean of all atoms": 0.03}, "gap_eV": {"r²SCAN+rVV10": 1.1, "HSE06-D3(BJ)": 1.55}, "dipole_e_Å": -0.89}, {"state": "the surface after the step", "is": "a minimum", "lengths_Å": {"Ge49–O81": 1.77}, "stiff_vibrations_per_cm": [3685], "bonded_neighbours_Å": {"Ge49": "O81 1.77, Ge42 2.43, Ge41 2.44, Ge52 2.52", "O81": "H83 0.97, Ge49 1.77"}, "loewdin_charges_e": {"Ge49": 0.53, "O81": -0.69, "mean of all atoms": 0.03}, "gap_eV": {"r²SCAN+rVV10": 1.1, "HSE06-D3(BJ)": 1.55}, "band_edges_from_the_vacuum_eV": {"r²SCAN+rVV10": {"highest_filled": -5.49, "lowest_empty": -4.39}, "HSE06-D3(BJ)": {"highest_filled": -5.76, "lowest_empty": -4.21}}, "dipole_e_Å": -0.59}, {"state": "the first leaving gas", "is": "a molecule of HI", "lengths_Å": {"I73–H85": 1.61}, "stiff_vibrations_per_cm": [2320], "bonded_neighbours_Å": {"I73": "H85 1.61", "H85": "I73 1.61"}, "loewdin_charges_e": {"I73": -0.04, "H85": 0.11, "mean of all atoms": 0.04}, "homo_lumo_gap_eV": {"r²SCAN+rVV10": 5.61, "HSE06-D3(BJ)": 6.19}}, {"state": "the second leaving gas", "is": "a molecule of H₂O", "lengths_Å": {"O84–H82": 0.96}, "stiff_vibrations_per_cm": [1642, 3810, 3914], "bonded_neighbours_Å": {"H82": "O84 0.96", "O84": "H82 0.96, H86 0.96"}, "loewdin_charges_e": {"H82": 0.43, "O84": -0.73, "mean of all atoms": 0.04}, "homo_lumo_gap_eV": {"r²SCAN+rVV10": 7.22, "HSE06-D3(BJ)": 7.97}}]}, "structures": {"about": "Positions in Å of the reacting groups and the atoms that hold them, with the vacuum along +z. The minima and saddles are r²SCAN+rVV10's. The slab is periodic in its plane, so two bonded atoms may be printed a cell apart.", "the path's start": "Ge41 4.37 4.18 13.94; Ge42 7.12 6.98 14.05; Ge49 6.24 5.06 15.30; Ge52 8.01 3.29 15.20; I73 6.18 5.46 17.83; O81 3.95 6.60 15.53; H82 4.53 7.28 15.94; H83 3.54 6.15 16.28; O84 5.56 8.56 16.29; H85 6.39 8.35 16.76; H86 5.11 9.14 16.93", "saddle 1": "Ge41 4.35 4.17 13.91; Ge42 7.15 6.99 14.03; Ge49 6.17 5.10 15.27; Ge52 7.98 3.30 15.25; I73 6.91 4.87 18.65; O81 4.99 6.00 16.50; H82 5.24 7.00 16.49; H83 5.30 5.67 17.42; O84 5.66 8.44 16.37; H85 6.54 8.58 16.78; H86 5.06 8.95 16.94", "saddle 2": "Ge41 4.30 4.17 13.96; Ge42 7.14 7.01 13.99; Ge49 6.14 5.17 15.23; Ge52 7.91 3.39 15.29; I73 5.12 6.26 20.37; O81 5.71 5.67 16.88; H82 9.10 5.77 19.40; H83 5.04 5.08 17.25; O84 8.80 5.39 20.24; H85 6.19 5.98 19.19; H86 8.81 6.14 20.85", "the path's end": "Ge41 4.30 4.17 13.95; Ge42 7.14 7.02 14.01; Ge49 6.14 5.16 15.22; Ge52 7.92 3.39 15.30; I73 5.52 6.52 20.21; O81 5.62 5.61 16.88; H82 9.17 5.71 19.52; H83 4.95 4.98 17.19; O84 9.11 5.26 20.37; H85 5.86 6.24 18.63; H86 8.23 5.49 20.69"}, "notes_on_the_results": {"doubts": ["O81–H82 parted between intermediate 1 and intermediate 2, where no saddle was located, so the saddles given are those of other parts of the step."]}, "run_times": ["r²SCAN+rVV10 relaxation, with the learned potential PET-MAD choosing the steps, 11 runs (80 to 86 atoms): 63 to 274 s each on 16 vCPUs (AMD EPYC, Intel Xeon).", "r²SCAN+rVV10 single point, with a search for lower electronic states, 17 runs (80 to 86 atoms): 114 to 537 s each on 16 vCPUs (AMD EPYC, AMD EPYC 9755, Intel Xeon).", "search for the step's paths with the learned potential PET-MAD and D3(BJ) (86 atoms): 2,520 s on 16 vCPUs (AMD EPYC).", "starts for a second search with the learned potential PET-MAD and D3(BJ) (86 atoms): 271 s on 8 vCPUs (AMD EPYC).", "searches for saddles and their ends with a learned potential, and not DFT (86 atoms): 214 s on one shared H100.", "single points on a second search's paths with the learned potential PET-MAD and D3(BJ) (86 atoms): 71 s on 4 vCPUs (Intel Xeon).", "r²SCAN+rVV10 relaxation of a molecule in the DFT code, with the learned potential PET-MAD choosing the steps, 3 runs (2 to 3 atoms): 9 to 15 s each on 8 vCPUs (AMD EPYC).", "r²SCAN+rVV10 single point of a molecule in the DFT code, with a search for lower electronic states, 3 runs (2 to 3 atoms): 13 to 48 s each on 8 vCPUs (AMD EPYC, Intel Xeon).", "r²SCAN+rVV10 search for saddles and their ends in the DFT code, with the learned potential PET-MAD choosing the steps (86 atoms): 4,545 s on 16 vCPUs (AMD EPYC).", "search for the lowest product with the learned potential PET-MAD and D3(BJ), 2 runs (83 to 86 atoms): 129 to 162 s each on 16 vCPUs (AMD EPYC, Intel Xeon).", "first guesses at the step's saddles with the learned potential PET-MAD and D3(BJ) (83 atoms): 219 s on 16 vCPUs (Intel Xeon).", "relaxations with a learned potential, and not DFT (81 atoms): 19 s on one shared H100.", "checks of the proposed structures with the learned potential PET-MAD and D3(BJ) (83 atoms): 26 s on 8 vCPUs (Intel Xeon).", "rev-vdW-DF2 single point of a molecule in the DFT code, with a search for lower electronic states, 3 runs (2 to 3 atoms): 9 to 29 s each on 8 vCPUs (AMD EPYC, Intel Xeon).", "RPBE single point of a molecule in the DFT code, with a search for lower electronic states, 3 runs (2 to 3 atoms): 6 to 24 s each on 8 vCPUs (AMD EPYC, Intel Xeon).", "HSE06-D3(BJ) single point of a molecule in the DFT code, with a search for lower electronic states, 3 runs (2 to 3 atoms): 11 to 50 s each on 8 vCPUs (AMD EPYC, Intel Xeon).", "rev-vdW-DF2 single point, with a search for lower electronic states, 2 runs (80 to 86 atoms): 219 to 327 s each on 16 vCPUs (Intel Xeon).", "RPBE single point, with a search for lower electronic states, 2 runs (80 to 86 atoms): 211 to 250 s each on 16 vCPUs (Intel Xeon, Intel Xeon 6975P-C).", "HSE06-D3(BJ) single point, with a search for lower electronic states, 2 runs (80 to 86 atoms): 24 to 38 s each on one H100.", "rev-vdW-DF2 single points on 5 structures in the DFT code, with a search for lower electronic states (86 atoms): 825 s on 16 vCPUs (AMD EPYC).", "RPBE single points on 5 structures in the DFT code, with a search for lower electronic states (86 atoms): 737 s on 16 vCPUs (AMD EPYC).", "HSE06-D3(BJ) single points on 5 structures in the DFT code, with a search for lower electronic states (86 atoms): 150 s on one H100.", "r²SCAN+rVV10 force constants by finite differences in the DFT code, 7 runs (80 to 86 atoms): 912 to 2,493 s each on 16 vCPUs (AMD EPYC, Intel Xeon).", "r²SCAN+rVV10 force constants by finite differences in the DFT code, 3 runs (2 to 3 atoms): 32 to 98 s each on 8 vCPUs (AMD EPYC, Intel Xeon).", "single points of a molecule or a capped cluster in HSE06-D3(BJ), ωB97M-V, r²SCAN+rVV10, in a triple-zeta basis, in the DFT code, 10 runs (2 to 20 atoms): 2 to 80 s each on 8 vCPUs (AMD EPYC, Intel Xeon).", "CCSD(T) of a molecule or a capped cluster in a triple-zeta basis, with MP2 in a quadruple-zeta one, in the DFT code, 2 runs (14 to 15 atoms): 54 to 179 s each on 16 vCPUs (AMD EPYC, Intel Xeon).", "CCSD(T) of a molecule or a capped cluster in a triple-zeta basis, with MP2 in a quadruple-zeta one, in the DFT code, 3 runs (2 to 3 atoms): 3 to 11 s each on 8 vCPUs (AMD EPYC, Intel Xeon).", "CCSD(T) of a molecule or a capped cluster in a triple-zeta basis, with MP2 in a quadruple-zeta one, in the DFT code, 5 runs (20 atoms): 63 to 117 s each on 32 vCPUs (AMD EPYC)."]}